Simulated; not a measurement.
{"formula": "Rb3Mn2I2Br5", "space_group": "I4/mmm", "property": "altermagnetism and spin splitting", "method": {"name": "r²SCAN+U+rVV10 (U = 1.7 eV on Mn)", "program": "dft", "known_error": "Its classing of a given order agreed with a second analysis for all 137 antiferromagnets in our tests, so it is as sure as the calculated order and structure."}, "notes": ["The values leave out spin–orbit coupling.", "The remaining notes are on the crystal's structure and ground state.", "In our tests on five chlorides and bromides, the gap in r²SCAN with a U was up to 1.5 eV too narrow.", "With spin–orbit coupling a gap in r²SCAN+U+rVV10 is usually too narrow, so it needn't be nearer the real one than the gap without.", "r²SCAN+U+rVV10 can choose the wrong magnetic order, or give one to a crystal that really has none."], "values": {"is_altermagnet": false, "largest_spin_moment_within_a_sphere_μB": 4.52}, "structure": {"cell": {"a": 5.348, "c": 28.402}, "sites": [["Rb", "2a", 0, 0, 0], ["Rb", "4e", 0, 0, 0.1746], ["Mn", "4e", 0, 0, 0.4043], ["I", "4e", 0, 0, 0.3035], ["Br", "2b", 0, 0, 0.5], ["Br", "8g", 0, 0.5, 0.091]], "relaxed_in": "r²SCAN+U+rVV10 (U = 1.7 eV on Mn)", "starting_structure": "a calculated one from the Alexandria database"}, "ground_state": {"method": "r²SCAN+U+rVV10", "program": "dft", "energy_above_hull_meV_per_atom": 0, "magnetic_order": "antiferromagnetic"}, "notes_on_the_results": {"notes": ["In the calculated order, spins are opposed in all of the Mn–Mn pairs at 5.35 Å and in all at 5.44 Å. The real crystal's pattern can be another.", "It isn't an altermagnet, since a translation takes one spin's atoms to the other's, which makes the two spins' bands the same at every k-point. None of the orders that were searched is one."]}}